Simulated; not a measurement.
{"formula": "C15H15Br2Cu2N3O3", "space_group": "P-1", "property": "refractive index and optical absorption", "method": {"name": "r²SCAN+rVV10 by independent particles, moved to HSE06's gap, without excitons, local fields, phonons or spin–orbit coupling", "program": "dft", "known_error": "In our tests on 54 crystals with direct gaps over 1.2 eV, it missed the refractive index measured below the gap by 3% on average, while Abbe numbers were about a quarter too high, and absorption near the edge was often only half the measured."}, "notes": ["Local fields would lower the index and the absorption most for light polarised perpendicular to its chains.", "The onsets share the error of HSE06's gap. In our tests on 80 compounds of Cu or Ag, HSE06 missed the measured gap by 0.35 eV on average, and was usually too narrow.", "Coordinates of k are in the reciprocal axes of the conventional cell.", "The remaining notes are on the crystal's structure and ground state.", "r²SCAN binds monovalent Cu in halides too weakly against divalent Cu and the metal, by 0.3 to 0.5 eV for each Cu atom in our tests against measurement. So it makes the real CuCl, CuBr and CuI unstable, and halides with less Cu too stable.", "r²SCAN+rVV10 puts Cu's and Ag's filled d levels too high, so such a compound's gap is typically 0.6 to 1.1 eV too narrow, and can close."], "structure": {"cell": {"a": 6.852, "b": 11.087, "c": 11.177, "alpha": 86.79, "beta": 78.51, "gamma": 78.49}, "sites": [["N", "2i", 0.1152, 0.4148, 0.234], ["N", "2i", 0.306, 0.8633, 0.863], ["N", "2i", 0.3907, 0.7865, 0.1754], ["H", "2i", 0.0182, 0.3443, 0.6007], ["H", "2i", 0.1328, 0.4388, 0.415], ["H", "2i", 0.0767, 0.9551, 0.6506], ["H", "2i", 0.0976, 0.8512, 0.2736], ["H", "2i", 0.115, 0.7158, 0.0282], ["H", "2i", 0.1011, 0.5937, 0.6036], ["H", "2i", 0.1435, 0.0392, 0.8307], ["H", "2i", 0.1938, 0.7745, 0.4652], ["H", "2i", 0.2272, 0.3816, 0.6517], ["H", "2i", 0.269, 0.9508, 0.2774], ["H", "2i", 0.3331, 0.3246, 0.015], ["H", "2i", 0.3422, 0.9335, 0.5872], ["H", "2i", 0.4062, 0.0141, 0.765], ["H", "2i", 0.4364, 0.8186, 0.4225], ["H", "2i", 0.47, 0.553, 0.6969], ["Cu", "2i", 0.2026, 0.2389, 0.225], ["Cu", "2i", 0.3954, 0.8577, 0.0158], ["C", "2i", -0.0175, 0.5419, 0.642], ["C", "2i", 0.0629, 0.4045, 0.6595], ["C", "2i", 0.1182, 0.5112, 0.164], ["C", "2i", 0.2008, 0.6347, 0.9794], ["C", "2i", 0.2136, 0.5187, 0.0359], ["C", "2i", 0.2292, 0.9221, 0.668], ["C", "2i", 0.2538, 0.8548, 0.2798], ["C", "2i", 0.2712, 0.9726, 0.7833], ["C", "2i", 0.2847, 0.7707, 0.8059], ["C", "2i", 0.295, 0.6462, 0.8582], ["C", "2i", 0.3181, 0.7838, 0.3899], ["C", "2i", 0.3219, 0.4148, 0.9709], ["C", "2i", 0.3972, 0.5429, 0.7913], ["C", "2i", 0.4139, 0.4266, 0.8489], ["C", "2i", 0.4626, 0.6798, 0.2184], ["O", "2i", 0.0294, 0.6205, 0.2154], ["O", "2i", 0.246, 0.7894, 0.6937], ["O", "2i", 0.41, 0.6619, 0.3402], ["Br", "2i", 0.242, 0.1551, 0.4233], ["Br", "2i", 0.2311, 0.101, 0.0662]], "relaxed_in": "r²SCAN+rVV10", "starting_structure": "a measured one from the Crystallography Open Database"}, "values": {"refractive_index_at_long_wavelengths": 1.89, "electronic_permittivity": 3.58, "refractive_index_at_589_nm": 2.06, "refractive_index_at_589_nm_by_polarisation": {"at 6° from a": 1.75, "at 21° from c": 1.99, "at 16° from b": 2.37}, "birefringence_at_long_wavelengths": 0.378, "birefringence_at_589_nm": 0.62, "abbe_number": null, "onset_of_direct_absorption_at_1_per_μm_eV": 2.3, "onset_above_band_gap_eV": 0.01, "onset_of_direct_absorption_at_10_per_μm_eV": 2.62, "direct_absorption_at_589_nm_per_μm": 0, "efficiency_of_an_ideal_solar_cell_0.5_μm_thick_by_direct_absorption_percent": 16.2}, "ground_state": {"method": "r²SCAN+rVV10", "program": "dft", "energy_above_hull_meV_per_atom": 257, "magnetic_order": "none"}, "notes_on_the_results": {"notes": ["Every transition is moved up by 1.09 eV, which makes the least direct gap 2.30 eV, as in HSE06. That is also its band gap, to within 0.02 eV.", "The transition across r²SCAN+rVV10's least direct gap, at a point near k = (−0.29, 0.02, 0.36), is weak: its Kane energy 2|p|²/m is 0.03 eV, as a mean over polarisations. No transition at that point up to 3.0 eV higher has a mean Kane energy of 1 eV.", "Some polarisation reaches 1 per μm at 2.30 eV, and at 2.42 eV all of them do, a spread of 0.12 eV. The first polarisation lies nearly perpendicular to the ac plane and the last at 42° from c, 73° apart.", "Up to 9 eV, the mean ε₂, smoothed by 0.1 eV, has peaks of 1.6 at 2.7 eV, 1.8 at 3.3 eV, 2.9 at 5.7 eV and 3.0 at 6.0 eV.", "The mean index rises by 0.2095 from 656 to 486 nm, for an Abbe number of 5.0, which doesn't count, since the crystal absorbs at or near those wavelengths.", "Sunlight (AM1.5G) offers 9.1 mA/cm² above the band gap of 2.29 eV, of which a film 500 nm thick on a mirror, with no reflection at its front, absorbs 8.8. With only the radiative loss of a perfect absorber with that gap, a film's efficiency would be 16.2%.", "The remaining notes are on the crystal's structure and ground state.", "Its volume ends 6% smaller than in the measured structure from which it began. The calculation leaves out thermal and zero-point expansion."]}, "run_times": {"this_property": ["HSE06 single point with band energies (80 atoms, 12 k-points, bands at 8 k-points): 57 s on 32 vCPUs (AMD EPYC).", "r²SCAN+rVV10 single point with independent-particle optics (80 atoms, 24 k-points, 12-point k-mesh for the optics, 355 bands, k·p interpolation between the k-points): 80 s on 16 vCPUs (AMD EPYC).", "r²SCAN+rVV10 single point with independent-particle optics (80 atoms, 24 k-points, 1 k-point for the optics, 96 empty bands): 74 s on 16 vCPUs (AMD EPYC).", "Together these used 71 vCPU-minutes."]}}